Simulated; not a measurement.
{"capacitor": "A film of tetragonal (P4mm) PbTiO₃ (001), 17 cation planes thick, ending in TiO₂, at the polar bulk's lattice, between Pt(001) electrodes, with Al in place of all the outermost cations at the top face", "model": "It's a periodic stack at 0 K, which starts as one domain with abrupt, coherent interfaces, though the search may move their outermost anions. One slab of the electrode joins the film's top to the next image's bottom, which shorts the capacitor. The cell's area is 15.0 Å², each plane has 1 of the film's cations, and the electrodes are strained onto it. All but three planes at each face of the film move sideways as one, so in its middle the octahedra can't tilt, nor the film polarise in its plane. Each electrode is centred on the fourfold axis of a simple perovskite's cell, and the stack is held to whatever symmetry it has.", "method": "Plane-wave PAW DFT in VASP 6.6.1 at 520 eV, with 6 irreducible k-points, Gaussian smearing of 0.15 eV and no spin. For each face the learned potential PET-MAD proposed structures, from the registries that keep a simple perovskite's fourfold axis, at one orientation of the electrode. The whole stack's atoms and its third cell vector were then relaxed in r²SCAN+rVV10, with PET-MAD proposing the steps. Every other method is a single point on that structure. A barrier is the distance from the Fermi level to the film's band edge, extrapolated to its outermost cations along the straight line of the electrostatic potential at its middle's atoms, whose slope is the field. In a polar (001) fluorite that line is fitted with a tail from each face, which falls to 31% a plane, so its field is the one that the middle would have without the faces' distortions. r²SCAN+rVV10's edges are those of a crystal that repeats the film's middle, on a Γ-centred mesh and without spin–orbit coupling. Each other method's edges are those, moved by its difference from r²SCAN+rVV10 in the bulk. r²SCAN+rVV10, PBEsol, LDA and RPBE, whose gaps are too small, are each self-consistent in the whole stack, as is TASK, whose gap is wider. The values with HSE06's edges keep r²SCAN+rVV10's potential and Fermi level in the stack. HSE06's shift of the bulk's edges is calculated with the PAW file Pb_d, and everything else with Pb_d_GW. The polarisation is the Berry phase of the crystal that repeats the middle, and the displacement field adds the electrons' response to the film's field, by PBEsol's optical permittivity. A layer's offset is null where it lacks a fifth or more of the bulk's anions. A contact is a pair within 1.2 times the sum of its covalent radii, and isn't a bond where anions lie between two metals.", "known_errors": "These ideal interfaces miss our marks against measured ones, which are rough, oxidised and full of defects. Our 52 barriers with HSE06's edges are a mean of 0.6 eV (28%) off, counting three that we couldn't calculate as wholly wrong, and their changes between electrodes 0.47 eV (94%), with 71% of signs right. In GaN the Fermi level always came out too near the valence band, by up to 1.2 eV. In our own tests, HSE06 in the whole stack differed from its edges alone by a mean of 0.15 eV, and by up to 0.7 (25%). An electrode twice as thick moved two stacks' barriers by up to 0.07 eV (3%), and Quantum ESPRESSO matched VASP's PBEsol barriers to a mean of 0.01 eV (under 1%). The barriers' changes on switching also miss our mark. Eight are a mean of 0.7 eV (130%) from measured ones, which is worse than guessing no change. SrRuO₃'s screening length on BaTiO₃ is 2.1 and 3.4 times two measured ones. An electrode twice as thick moved two stacks' changes by 0.05 eV (14 and 10%). These energies have no measured values to be checked against. Faces of nearly the same energy can have very different barriers, and the search can miss a lower one. Between HfO₂, Hf₀.₅Zr₀.₅O₂ and ZrO₂ on one electrode, beyond the usual shift between those films, 30% of the barriers differed by over 0.25 eV (14% of their mean), and the worst by 2.5 eV, which can reverse the change on switching. So such a difference may come from the face that was found, and not from the film or electrode.", "numerical_checks": {"polarised_upwards": "The relaxation took 9 DFT points, and left a largest force of 0.028 eV/Å. A single point with spin kept some moments, but changed the energy by under 0.005 eV a cell, which is too little to tell whether the stack is magnetic. A finer k-mesh moves PBEsol's barriers by up to 0.072 eV (4.2% of its gap), and the voltage across the film from -0.758 to -0.721 V (by 5%).", "polarised_downwards": "The relaxation took 17 DFT points, and left a largest force of 0.038 eV/Å. A single point with spin kept some moments, but changed the energy by under 0.005 eV a cell, which is too little to tell whether the stack is magnetic. A finer k-mesh moves PBEsol's barriers by up to 0.075 eV (4.4% of its gap), and the voltage across the film from -0.654 to -0.617 V (by 6%)."}, "doubts": ["Some of these results are doubtful; see the notes after them."], "the_film's_bulk": {"lattice": "stress-free", "atoms_in_its_cell": 5, "that_cell's_r²SCAN+rVV10_edges_A": [3.879, 3.879, 4.179], "angles_deg": [90.0, 90.0, 90.0], "gaps_eV": {"r²SCAN+rVV10": 2.04, "PBEsol": 1.7, "LDA": 1.64, "RPBE": 1.78, "TASK": 2.55, "HSE06": 2.94}, "the_polar_phase's_r²SCAN+rVV10_polarisation_across_the_film_uC_per_cm2": 91.8, "its_PBEsol_optical_permittivity": 6.77}, "the_electrodes": {"crystal": "fcc Pt", "face": "Pt(001)", "r²SCAN+rVV10_bulk_a_b_c_A": [3.935, 3.935, 3.935], "principal_strains_to_fit_the_film_percent": [-1.4, -1.4], "atomic_planes": 5, "atoms_in_its_first_plane": {"Pt": 2}}, "what_the_change_does": {"about": "These are against the same capacitor with no change. The changed face was searched afresh, so they include any change in its reconstruction or registry, which can outweigh a small change's own effect.", "without_the_change": "It stays polar, with 93% of the bulk's polarisation across its middle.", "polarised_upwards": {"outcome": "It stays polar, with 86% of the bulk's polarisation across its middle."}, "polarised_downwards": {"outcome": "Its polarisation reversed.", "shift_of_the_top's_electron_barrier_eV": {"the_methods_agree_in_sign": "yes"}}}, "polarised_upwards": {"outcome": "It stays polar, with 86% of the bulk's polarisation across its middle.", "between_the_outermost_cation_planes_A": 32.51, "barriers_at_the_bottom_and_top_eV": {"r²SCAN+rVV10": {"for_electrons": [0.78, -0.13]}, "PBEsol": {"for_electrons": [0.6, -0.16]}, "LDA": {"for_electrons": [0.56, -0.17]}, "RPBE": {"for_electrons": [0.64, -0.16]}, "TASK": {"for_electrons": [0.99, -0.1]}, "PBEsol_on_a_finer_k-mesh": {"for_electrons": [0.64, -0.08]}}, "r²SCAN+rVV10_in_the_middle": {"upward_polarisation_of_its_structure_at_no_field_uC_per_cm2": 79.2, "upward_displacement_field_uC_per_cm2": 77.5, "strain_across_the_film_percent": -1.5}, "r²SCAN+rVV10_cation_planes_from_the_bottom": {"height_A": [0.0, 2.15, 4.1, 6.27, 8.21, 10.38, 12.32, 14.5, 16.43, 18.61, 20.55, 22.73, 24.67, 26.84, 28.76, 30.94, 32.51], "cations'_offset_above_their_layer's_anions_A": [0.24, 0.36, 0.29, 0.38, 0.29, 0.38, 0.29, 0.38, 0.29, 0.38, 0.29, 0.38, 0.29, 0.37, 0.29, 0.36, 0.05], "that_offset_in_the_bulk_A": [0.34, 0.47, 0.34, 0.47, 0.34, 0.47, 0.34, 0.47, 0.34, 0.47, 0.34, 0.47, 0.34, 0.47, 0.34, 0.47, 0.34], "states_at_the_Fermi_level_per_eV_and_cation": [0.053, 0.0034, 0.0016, 8.2e-05, 5.2e-05, 3.2e-06, 2.6e-06, 1.9e-06, 2.9e-06, 1.6e-05, 0.00016, 0.00016, 0.0089, 0.0017, 0.19, 0.032, 0.0019], "cations'_mean_Bader_charge_e": [2.23, 1.44, 2.3, 1.43, 2.3, 1.43, 2.3, 1.43, 2.3, 1.43, 2.3, 1.43, 2.3, 1.43, 2.31, 1.4, 2.49]}, "r²SCAN+rVV10_interfaces": {"bottom": {"outermost_cations_to_the_electrode's_first_plane_A": 2.32, "that_plane's_buckling_A": 0.0, "outermost_non-metals'_heights_beyond_those_cations_A": {"O": [0.24, 0.24]}, "contacts_from_the_film_to_the_electrode": [{"pair": "O–Pt", "per_nm2": 13.3, "shortest_and_mean_A": [2.08, 2.08]}, {"pair": "Ti–Pt", "per_nm2": 26.6, "shortest_and_mean_A": [3.02, 3.02]}], "Bader_charge_of_the_electrode's_nearer_half_e_per_nm2": 1.37, "outermost_non-metals'_mean_Bader_charges_e": {"O": -1.1}, "search": "Of 4 structures relaxed on PET-MAD, no other was distinct and low enough to try in DFT."}, "top": {"outermost_cations_to_the_electrode's_first_plane_A": 2.2, "that_plane's_buckling_A": 0.0, "outermost_non-metals'_heights_beyond_those_cations_A": {"O": [-0.05, -0.05]}, "contacts_from_the_film_to_the_electrode": [{"pair": "O–Pt", "per_nm2": 13.3, "shortest_and_mean_A": [2.25, 2.25]}, {"pair": "Al–Pt", "per_nm2": 26.6, "shortest_and_mean_A": [2.94, 2.94]}], "Bader_charge_of_the_electrode's_nearer_half_e_per_nm2": -0.45, "outermost_non-metals'_mean_Bader_charges_e": {"O": -1.4}, "search": "Of 4 structures relaxed on PET-MAD, no other was distinct and low enough to try in DFT."}}, "r²SCAN+rVV10_structure": {"formula": "Ti8O26Pb8Al1Pt10", "cell_A": [[3.879, 0.0, 0.0], [0.0, 3.879, 0.0], [0.0, 0.0, 45.149]], "atoms_x_y_z_A": "Pt 0.00 0.00 -4.37; Pt 1.94 1.94 -4.36; Pt 1.94 0.00 -2.32; Pt 0.00 1.94 -2.32; O 1.94 0.00 -0.24; O 0.00 1.94 -0.24; Ti 1.94 1.94 0.00; O 1.94 1.94 1.79; Pb 0.00 0.00 2.15; O 1.94 0.00 3.81; O 0.00 1.94 3.81; Ti 1.94 1.94 4.10; O 1.94 1.94 5.89; Pb 0.00 0.00 6.27; O 1.94 0.00 7.92; O 0.00 1.94 7.92; Ti 1.94 1.94 8.21; O 1.94 1.94 10.00; Pb 0.00 0.00 10.38; O 1.94 0.00 12.03; O 0.00 1.94 12.03; Ti 1.94 1.94 12.32; O 1.94 1.94 14.12; Pb 0.00 0.00 14.50; O 1.94 0.00 16.14; O 0.00 1.94 16.14; Ti 1.94 1.94 16.43; O 1.94 1.94 18.23; Pb 0.00 0.00 18.61; O 1.94 0.00 20.26; O 0.00 1.94 20.26; Ti 1.94 1.94 20.55; O 1.94 1.94 22.35; Pb 0.00 0.00 22.73; O 1.94 0.00 24.38; O 0.00 1.94 24.38; Ti 1.94 1.94 24.67; O 1.94 1.94 26.46; Pb 0.00 0.00 26.84; O 1.94 0.00 28.47; O 0.00 1.94 28.47; Ti 1.94 1.94 28.76; O 1.94 1.94 30.58; Pb 0.00 0.00 30.94; O 1.94 0.00 32.46; O 0.00 1.94 32.46; Al 1.94 1.94 32.51; Pt 1.94 0.00 34.72; Pt 0.00 1.94 34.72; Pt 1.94 1.94 36.76; Pt 0.00 0.00 36.76; Pt 1.94 0.00 38.77; Pt 0.00 1.94 38.77"}}, "polarised_downwards": {"outcome": "Its polarisation reversed.", "between_the_outermost_cation_planes_A": 32.38, "r²SCAN+rVV10_in_the_middle": {"upward_polarisation_of_its_structure_at_no_field_uC_per_cm2": 76.8, "upward_displacement_field_uC_per_cm2": 75.3, "strain_across_the_film_percent": -2.0}, "r²SCAN+rVV10_cation_planes_from_the_bottom": {"height_A": [0.0, 2.14, 4.09, 6.25, 8.19, 10.35, 12.28, 14.44, 16.38, 18.54, 20.47, 22.63, 24.56, 26.72, 28.64, 30.81, 32.38], "cations'_offset_above_their_layer's_anions_A": [0.23, 0.35, 0.29, 0.36, 0.28, 0.36, 0.28, 0.36, 0.28, 0.36, 0.28, 0.36, 0.28, 0.36, 0.28, 0.35, 0.05], "that_offset_in_the_bulk_A": [-0.34, -0.47, -0.34, -0.47, -0.34, -0.47, -0.34, -0.47, -0.34, -0.47, -0.34, -0.47, -0.34, -0.47, -0.34, -0.47, -0.34], "states_at_the_Fermi_level_per_eV_and_cation": [0.056, 0.0036, 0.0019, 9e-05, 6.3e-05, 3.5e-06, 3.2e-06, 1.3e-06, 5.8e-06, 1.1e-05, 0.00019, 9.7e-05, 0.0047, 0.0012, 0.12, 0.031, 0.002], "cations'_mean_Bader_charge_e": [2.23, 1.44, 2.3, 1.43, 2.3, 1.43, 2.3, 1.43, 2.3, 1.43, 2.3, 1.43, 2.3, 1.43, 2.31, 1.4, 2.49]}, "r²SCAN+rVV10_interfaces": {"bottom": {"outermost_cations_to_the_electrode's_first_plane_A": 2.32, "that_plane's_buckling_A": 0.0, "outermost_non-metals'_heights_beyond_those_cations_A": {"O": [0.23, 0.23]}, "contacts_from_the_film_to_the_electrode": [{"pair": "O–Pt", "per_nm2": 13.3, "shortest_and_mean_A": [2.08, 2.08]}, {"pair": "Ti–Pt", "per_nm2": 26.6, "shortest_and_mean_A": [3.02, 3.02]}], "the_film_is_reconstructed_here": "Its atoms under the outermost cations lie up to 0.5 Å from the bulk's sites.", "Bader_charge_of_the_electrode's_nearer_half_e_per_nm2": 1.33, "outermost_non-metals'_mean_Bader_charges_e": {"O": -1.1}, "search": "Of 4 structures relaxed on PET-MAD, no other was distinct and low enough to try in DFT."}, "top": {"outermost_cations_to_the_electrode's_first_plane_A": 2.19, "that_plane's_buckling_A": 0.0, "outermost_non-metals'_heights_beyond_those_cations_A": {"O": [-0.05, -0.05]}, "contacts_from_the_film_to_the_electrode": [{"pair": "O–Pt", "per_nm2": 13.3, "shortest_and_mean_A": [2.24, 2.24]}, {"pair": "Al–Pt", "per_nm2": 26.6, "shortest_and_mean_A": [2.92, 2.92]}], "the_film_is_reconstructed_here": "Its atoms under the outermost cations lie up to 0.6 Å from the bulk's sites.", "Bader_charge_of_the_electrode's_nearer_half_e_per_nm2": -0.43, "outermost_non-metals'_mean_Bader_charges_e": {"O": -1.4}, "search": "Of 4 structures relaxed on PET-MAD, no other was distinct and low enough to try in DFT."}}, "r²SCAN+rVV10_structure": {"formula": "Al1O26Pb8Ti8Pt10", "cell_A": [[3.879, 0.0, 0.0], [0.0, 3.879, 0.0], [0.0, 0.0, 44.991]]}}, "notes_on_the_results": {"doubts": ["With the film polarised upwards, in r²SCAN+rVV10 a band edge at a face is past the Fermi level, so carriers have spilled into the film. ", "With the film polarised downwards, it didn't keep its starting state throughout. Its polarisation reversed.", "With the film polarised downwards, in r²SCAN+rVV10 a band edge at a face is past the Fermi level, so carriers have spilled into the film. ", "In the capacitor that it's compared with, in PBEsol, LDA and RPBE a band edge at a face is within 0.3 eV of the Fermi level or past it, which may pin those methods there."]}, "run_times": ["r²SCAN+rVV10 relaxation of the film's bulk crystal in VASP (5 atoms): 538 s on 32 vCPUs (AMD EPYC).", "r²SCAN+rVV10, PBEsol, LDA, RPBE, TASK band edges of the film's bulk crystal in VASP (5 atoms): 48 s on 32 vCPUs (AMD EPYC).", "r²SCAN+rVV10, HSE06 band edges of the film's bulk crystal in VASP (5 atoms): 689 s on 32 vCPUs (AMD EPYC).", "r²SCAN+rVV10 Berry phases and PBEsol optical permittivity of the film's bulk crystal in VASP (5 atoms): 880 s on 32 vCPUs (AMD EPYC).", "r²SCAN+rVV10 relaxation of an electrode's bulk crystal in VASP (4 atoms): 309 s on 16 vCPUs (AMD EPYC).", "search for an interface's structure with the learned potential PET-MAD, 4 runs (28 atoms): 26 to 39 s each on 8 vCPUs (Intel Xeon).", "first relaxation of a capacitor with the learned potential PET-MAD, 3 runs (53 atoms): 15 to 21 s each on 8 vCPUs (AMD EPYC, Intel Xeon).", "r²SCAN+rVV10 relaxation of a capacitor in VASP, with steps from PET-MAD, 4 runs (53 atoms): 1,814 to 3,169 s each on 32 vCPUs (AMD EPYC).", "r²SCAN+rVV10 single point of a capacitor in VASP, with Bader charges by critic2, 3 runs (53 atoms): 343 to 445 s each on 32 vCPUs (AMD EPYC, Intel Xeon).", "PBEsol, LDA, RPBE single points of a capacitor in VASP, 3 runs (53 atoms): 344 to 572 s each on 32 vCPUs (AMD EPYC).", "PBEsol single point of a capacitor in VASP, 3 runs (53 atoms): 273 to 533 s each on 32 vCPUs (AMD EPYC).", "r²SCAN+rVV10 single point of a capacitor with spin in VASP, 3 runs (53 atoms): 998 to 1,348 s each on 32 vCPUs (AMD EPYC, Intel Xeon).", "TASK single point of a capacitor in VASP, 3 runs (53 atoms): 306 to 406 s each on 32 vCPUs (AMD EPYC, Intel Xeon).", "r²SCAN+rVV10 band edges and Berry phase of a crystal that repeats the film's middle in VASP, 3 runs (5 atoms): 110 to 165 s each on 32 vCPUs (AMD EPYC, Intel Xeon)."]}